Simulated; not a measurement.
{"formula": "YMn4Am3O12", "space_group": "Pm", "property": "relaxed structure and formation energy", "method": {"name": "r²SCAN+U (U = 1.7 eV on Mn)", "program": "dft", "known_error": "On oxides and halides with a U in our tests, it missed measured formation enthalpies by 0.03 eV per atom and volumes by 1% on average."}, "notes": ["DFT took every step of the relaxation. No distortion of lower symmetry was looked for, except any that an order of spins or orbitals brings, so the crystal may be unstable against one.", "The hull is built from a list of measured and predicted phases of these elements, in the same method. Most of those were relaxed by a learned potential and then loosely by DFT, which in a few left the potential's cell as it was.", "The energies of the metals with a U, and of O₂, F₂ and Cl₂, each have a shift that is fitted to measured formation enthalpies.", "The density takes Am's mass number as 243.", "A label such as Mn1 counts that element's sites, in the structure's order.", "Our list of phases has no other structure of this formula, so none was compared.", "Nearly all the compounds of Am from which the hull is built are copies of like elements' compounds, so a missing competing phase is likelier than usual.", "A partly filled 5f shell has several states in r²SCAN, and a calculation can end in one that is up to 0.1 eV per atom above the lowest, with another gap and another ranking of the magnetic orders. In our tests against measurement, r²SCAN bound trivalent americium too weakly, by about 0.8 eV for each Am atom, and tetravalent by 0.4. So it can make americium divalent where it really isn't.", "The moments on americium are the spins alone, without the orbital moment. In trivalent americium, the usual kind, the orbital moment cancels the spin, so americium may really have no moment.", "Americium has no stable isotope, so this crystal is radioactive.", "r²SCAN+U can choose the wrong magnetic order, or give one to a crystal that really has none."], "caution": "Some of these results are doubtful; see the notes after them.", "structure": {"cell": {"a": 5.382, "b": 7.493, "c": 5.865, "beta": 89.88}, "sites": [["Y", "1a", -0.0008, 0, 0.0197], ["Mn", "2c", 0.0124, 0.2492, 0.4418], ["Mn", "2c", 0.5102, 0.2475, 0.9401], ["Am", "1a", 0.5222, 0, 0.5107], ["Am", "1b", 0.021, 0.5, 0.8754], ["Am", "1b", 0.5017, 0.5, 0.3693], ["O", "1a", 0.105, 0, 0.4018], ["O", "1a", 0.404, 0, 0.9129], ["O", "1b", 0.5995, 0.5, 0.9628], ["O", "1b", 0.92, 0.5, 0.4695], ["O", "2c", 0.215, 0.2912, 0.114], ["O", "2c", 0.3095, 0.2913, 0.6118], ["O", "2c", 0.7209, 0.205, 0.2621], ["O", "2c", 0.8104, 0.1989, 0.7725]], "relaxed_in": "r²SCAN+U (U = 1.7 eV on Mn)", "before_relaxation": {"source": "a guess, made by putting other elements into another crystal's structure, with its cell estimated from like compounds, by learned potentials and a fit to DFT's volumes", "left_out_as_compressed": true, "compared_with": "the relaxed cell, which is over 3% larger"}}, "values": {"formation_energy_eV_per_atom": -2.792, "energy_above_hull_meV_per_atom": 17, "band_gap_eV": 0.0, "states_at_fermi_level_per_eV_per_atom": 0.03, "unenhanced_sommerfeld_coefficient_mJ_per_K2_per_mol_of_atoms": 0.08, "density_g_per_cm3": 8.63, "volume_Å3_per_atom": 11.83, "magnetic_order": "ferrimagnetic", "kind_of_order_is_decided_in_this_method": true, "net_moment_μB_per_formula_unit": 1.99, "formation_energy_with_spin_orbit_eV_per_atom": -2.818, "band_gap_with_spin_orbit_eV": 0.0, "states_at_fermi_level_with_spin_orbit_per_eV_per_atom": null, "dimensions_of_bonding": 3, "is_polar": true, "nearest_neighbours_Å": {"Mn–O": 1.91, "Y–O": 2.27, "Am–O": 2.32}, "neighbours": {"Y": "8 O at 2.27 to 2.57 Å [1 more O at 3.27 Å]", "Mn1 and Mn2": "6 O (4 at 1.91 to 1.96 and 2 at 2.23 to 2.25 Å) [MnO₆ octahedron, uneven bonds, angles 85 to 95°]", "Am1, Am2 and Am3": "8 O at 2.32 to 2.69 Å [1 more O at 3.16 to 3.20 Å]", "O1 and O2": "2 Mn at 1.95 Å (145 to 147° apart), 1 Y at 2.27 to 2.31 Å and 1 Am at 2.34 to 2.44 Å", "O3 and O4": "2 Mn at 1.95 to 1.96 Å (149 to 150° apart) and 2 Am at 2.32 to 2.44 Å", "O5": "2 Mn at 1.91 and 2.23 Å, 2 Am at 2.35 and 2.66 Å and 1 Y at 2.53 Å", "O6": "2 Mn at 1.91 and 2.23 Å and 3 Am (1 at 2.35, 1 at 2.53 and 1 at 2.69 Å)", "O7 and O8": "2 Mn (1 at 1.92 and 1 at 2.23 to 2.25 Å), 2 Am at 2.37 to 2.64 Å and 1 Y at 2.32 to 2.57 Å"}, "shortest_distances_of_other_pairs_Å": {"Y–Mn": 3.1, "Mn–Am": 3.13, "Mn–Mn": 3.71, "Am–Am": 3.84, "Y–Am": 3.84}, "lowest_mixture_of_other_formulas": [{"formula": "Am9O16", "space_group": "P-1", "share_of_atoms": 0.417, "formation_energy_eV_per_atom": -3.286, "structure_is_by_analogy": true}, {"formula": "YMnO3", "space_group": "P6_3cm", "share_of_atoms": 0.25, "formation_energy_eV_per_atom": -3.046, "structure_is_from": "the Materials Project"}, {"formula": "Mn3O4", "space_group": "I4_1/amd", "share_of_atoms": 0.233, "formation_energy_eV_per_atom": -2.061}, {"formula": "MnO", "space_group": "Fm-3m", "share_of_atoms": 0.1, "formation_energy_eV_per_atom": -1.97, "structure_is_from": "the Materials Project"}], "energy_above_that_mixture_meV_per_atom": 17}, "notes_on_the_results": {"notes": ["The values with spin–orbit coupling rest on a further run, with no atom moved and the spins started along c. All the others leave it out. With Pa to Cm we haven't tested the coupling's effect on the formation energy against measurement, and it can differ much between functionals and between programs. The states vary steeply with energy near the Fermi level, so their average can be far from the density at that level itself.", "The states at the Fermi level are averaged over about 0.1 eV. Its bands overlap so little that this average may be what gives it most of them, so they and the Sommerfeld coefficient are only rough.", "Through its 8 O, Y shares faces with 2 Mn, edges with 4 Mn and 4 Am, and corners with 2 Mn and 6 Am. Through its 6 O, Mn1 shares faces with 1 Y and 1 Am, edges with 4 Am, and corners with 1 Y, 6 Mn (Mn–O–Mn 144 to 149°) and 1 Am. Through its 6 O, Mn2 shares faces with 2 Am, edges with 2 Y and 2 Am, and corners with 6 Mn (Mn–O–Mn 144 to 150°) and 2 Am. Through its 8 O, Am1 shares faces with 2 Mn, edges with 2 Y, 4 Mn and 2 Am, and corners with 2 Y, 2 Mn and 4 Am. Through its 8 O, Am2 shares faces with 2 Mn, edges with 2 Y, 4 Mn and 2 Am, and corners with 2 Mn and 6 Am. Through its 8 O, Am3 shares faces with 2 Mn, edges with 4 Mn and 4 Am, and corners with 4 Y, 2 Mn and 2 Am.", "The formation energy is relative to hcp Y (ferromagnetic in r²SCAN, unlike the real metal; the moments lower that metal by about 40 meV per Y atom), Mn's fitted energy, distorted double hcp Am (antiferromagnetic in r²SCAN, unlike the real metal) and O₂'s fitted energy.", "The relaxed crystal is itself among the listed phases, one built by analogy with a form of Eu₃YMn₄O₁₂.", "Occupations of the d shells' natural orbitals, out of 1 for each spin, with U = 1.7 eV on Mn: Mn1, majority 1.00, 0.99 × 2, 0.96, 0.49 and minority 0.24, 0.14, 0.10, 0.08, 0.06; Mn2, majority 1.00, 0.99 × 2, 0.96, 0.49 and minority 0.24, 0.14, 0.10, 0.08, 0.06.", "The electrons with a U may settle in several states, and this is the lowest that a search found in this cell.", "Any gap is under 0.05 eV, as the valence and conduction bands touch or nearly do. r²SCAN puts the filled 5f levels of americium too high and the empty ones too low, which can close a gap, and then makes its magnetic order unreliable.", "With spin–orbit coupling it has no gap, as the valence and conduction bands, of both spins together, overlap by at least 0.03 eV.", "The crystal comes out as a metal with its U, which suits insulators: a U favours moments, and an order of charges or orbitals that would open a gap can be missed.", "r²SCAN+U can leave a compound of trivalent Mn without a gap, and in another magnetic order, where the real one is an insulating antiferromagnet."]}, "run_times": {"relaxation_and_ground_state": ["r²SCAN+U single point, 8 runs (20 atoms, spin-polarised): from 39 s (24 k-points, light settings) to 3.4 min (36 k-points) on 4 vCPUs (Intel Xeon), summing to 17 min.", "r²SCAN+U single point, 51 runs (spin-polarised): from 19 s (20 atoms, 72 k-points, light settings) to 4.8 min (20 atoms, 392 k-points) on 16 vCPUs, summing to 55 min.", "r²SCAN+U search for the lowest filling of the orbitals, 2 runs (20 atoms, 12 k-points, spin-polarised, light settings): 61 s to 8.2 min each on 4 vCPUs (Intel Xeon).", "r²SCAN+U relaxation, 2 runs (20 atoms, spin-polarised): 8.6 min (160 k-points, 8 steps) and 23 min (180 k-points, 14 steps) on 16 vCPUs (Intel Xeon).", "r²SCAN+U single point with band energies, 3 runs (20 atoms, 392 k-points, spin-polarised): from 3.6 min (bands at 5 k-points) to 4.9 min (bands at 282 k-points) on 16 vCPUs (Intel Xeon), summing to 12 min.", "r²SCAN+U single point with density of states (20 atoms, 72 k-points, 576-point k-mesh for the density of states, spin-polarised): 2.7 min on 16 vCPUs (Intel Xeon).", "r²SCAN+U+SOC single point with density of states (20 atoms, 72 k-points, 576-point k-mesh for the density of states): 13 min on 32 vCPUs (Intel Xeon).", "r²SCAN+U+SOC single point with band energies (20 atoms, 72 k-points, bands at 20 k-points): 5.3 min on 16 vCPUs (Intel Xeon).", "Together these used 37 vCPU-hours."]}}